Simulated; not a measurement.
{"formula": "FrKS", "space_group": "P4/nmm", "property": "electric field gradients and quadrupole couplings", "method": {"name": "r²SCAN+rVV10", "program": "dft", "known_error": "In our tests on 74 crystals, 83 quadrupole couplings of various elements lay typically 10% from the measured ones, and within 25% four times in five, though small ones can be far off."}, "notes": ["The gradients are for atoms at rest. Vzz is the tensor's principal value of largest size. A coupling is the size of eQVzz/h, for the isotope's tabulated quadrupole moment Q (Stone, IAEA, INDC(NDS)-0833, 2021).", "We haven't compared a gradient at Fr with measurement, so the known error doesn't cover it.", "The values leave out spin–orbit coupling.", "The remaining notes are on the crystal's structure and ground state.", "Nearly all the compounds of Fr from which the hull is built are copies of like elements' compounds, so a missing competing phase is likelier than usual.", "The gap in r²SCAN+rVV10 is typically 20 to 30% too narrow, by our tests."], "structure": {"origin_choice": 2, "cell": {"a": 5.11, "c": 8.271}, "sites": [["Fr", "2c", 0.25, 0.25, 0.3606], ["K", "2a", 0.75, 0.25, 0], ["S", "2c", 0.25, 0.25, 0.7806]], "relaxed_in": "r²SCAN+rVV10", "starting_structure": "a guess, made by putting other elements into another crystal's structure, with its cell estimated from like compounds, by learned potentials and a fit to DFT's volumes"}, "values": {"sites": {"Fr": {"Vzz_1e21_V_per_m2": 6.17, "asymmetry": 0.0}, "K": {"Vzz_1e21_V_per_m2": -0.4, "asymmetry": 0.0, "Vzz_axis": "along c", "isotope": "39K", "quadrupole_coupling_size_MHz": 0.589, "highest_NQR_line_MHz": 0.295}, "S": {"Vzz_1e21_V_per_m2": 0.22, "asymmetry": 0.0, "isotope": "33S", "quadrupole_coupling_size_MHz": 0.367, "highest_NQR_line_MHz": 0.183}}}, "ground_state": {"method": "r²SCAN+rVV10", "program": "dft", "energy_above_hull_meV_per_atom": 13, "magnetic_order": "none"}, "notes_on_the_results": {"notes": ["The remaining notes are on the crystal's structure and ground state.", "The crystal lies 13 meV per atom above another structure of this formula, one built by analogy in space group Pnma."]}, "run_times": {"this_property": ["r²SCAN+rVV10 single point with electric field gradients (6 atoms, 192 k-points): 19 s on 4 vCPUs (Intel Xeon)."]}}